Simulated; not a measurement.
{"series": "Decomposition of MO2I2 in the gas", "what_changes": "the metal M", "about": "These values are gathered from the members' own records, and the series may have further members that aren't given here. A pair of members is compared in the methods that have both. The methods disagree on it if two put it in opposite orders, each by more than any stated margin, and it's otherwise too close to tell if one is within that margin. Signs are counted likewise. A percentage is null where the mean size is within the margin. Agreement between methods doesn't show that they're right.", "quantities": [{"quantity": "log10 of the forward rate per second of the first step of decomposition, or of a ceiling on it, at 300 °C", "methods_and_checks": ["Single points in Gaussian bases in the DFT code, on PBE0-D3(BJ) structures, for the single steps that a search with the learned potential OrbMol-v2 found likeliest. Saddles have transition-state theory's rates, and bonds that break without one a ceiling, from rejoining at every collision. The rates are for 10 Pa of the vapour in 100 Pa of N2, and are forward ones alone, so less is lost where the products rejoin. Surfaces, chains and routes of several steps aren't counted, and can be far faster. Against 5 measured rates of silanes' and aluminium alkyls' eliminations at high pressure, the rates were off by a mean factor of 18.1 in ωB97M-V, 19.8 in PBE0-D3(BJ) and 86.0 in r²SCAN-D4. As free-energy barriers, in ωB97M-V, 8 differences between them of over 0.2 eV (0.68 on average) were 29% off, and 100% had the right sign. So ωB97M-V missed our pass mark (tenfold, with differences under 50% off and 85% right in sign). No transition metal's rate was checked, nor the slowing at low pressure."], "members": [{"member": "MoO2I2", "note": "In ωB97M-V at 300 °C the fastest is MoO2I2 → MoO2I + I, which has only a ceiling. Each channel is weighted by the share of the formula units that are in its reactant. Its own record has doubts.", "ωB97M-V": -8.4, "PBE0-D3(BJ)": -10.5, "r²SCAN-D4": -11.4, "ωB97M(2)": -11.0, "CCSD(T)": -10.3}, {"member": "WO2I2", "note": "In ωB97M-V at 300 °C the fastest is WO2I2 → WO2I + I, which has only a ceiling. It's for single molecules, with no oligomer counted. Its own record has doubts.", "ωB97M-V": -11.0, "PBE0-D3(BJ)": -12.8, "r²SCAN-D4": -13.2, "ωB97M(2)": -13.4, "CCSD(T)": -12.8}], "agreement": {"margin": 0.5, "all methods": {"on_each_member's_sign": {"agree": 2, "disagree": 0}, "on_each_pair's_order": {"agree": 1, "disagree": 0}}, "PBE0-D3(BJ) against ωB97M-V": {"on_each_member's_sign": {"agree": 2, "disagree": 0}, "on_each_pair's_order": {"agree": 1, "disagree": 0}, "mean_difference": -1.95, "mean_absolute_difference_as_percent_of_the_mean_size": 20.1, "mean_absolute_difference_in_changes_between_members_as_percent_of_their_mean_size": 11.5}, "r²SCAN-D4 against ωB97M-V": {"on_each_member's_sign": {"agree": 2, "disagree": 0}, "on_each_pair's_order": {"agree": 1, "disagree": 0}, "mean_difference": -2.6, "mean_absolute_difference_as_percent_of_the_mean_size": 26.8, "mean_absolute_difference_in_changes_between_members_as_percent_of_their_mean_size": 30.8}, "ωB97M(2) against ωB97M-V": {"on_each_member's_sign": {"agree": 2, "disagree": 0}, "on_each_pair's_order": {"agree": 1, "disagree": 0}, "mean_difference": -2.5, "mean_absolute_difference_as_percent_of_the_mean_size": 25.8, "mean_absolute_difference_in_changes_between_members_as_percent_of_their_mean_size": 7.7}, "CCSD(T) against ωB97M-V": {"on_each_member's_sign": {"agree": 2, "disagree": 0}, "on_each_pair's_order": {"agree": 1, "disagree": 0}, "mean_difference": -1.85, "mean_absolute_difference_as_percent_of_the_mean_size": 19.1, "mean_absolute_difference_in_changes_between_members_as_percent_of_their_mean_size": 3.8}}}]}